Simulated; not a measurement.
{"formula": "KCoVSe3", "space_group": "P2_1/m", "property": "refractive index and optical absorption", "method": {"name": "r²SCAN by independent particles, moved to HSE06's gap, without excitons, local fields, phonons or spin–orbit coupling", "program": "dft", "known_error": "We have no test on magnets, and in our tests on 54 other crystals with direct gaps over 1.2 eV, it missed the refractive index measured below the gap by 3% on average."}, "notes": ["HSE06 can open a false gap in a magnetic chalcogenide, pnictide or intermetallic compound of V, Cr, Fe, Co or Ni that is really a metal, or make a real gap far too wide: in one of our tests three times the measured one.", "The onsets share the error of HSE06's gap. In our tests on 44 magnetic insulators of 3d metals, HSE06 missed the measured gap, mostly an edge of absorption, by 0.7 eV on average, and was usually too wide.", "The remaining notes are on the crystal's structure and ground state.", "r²SCAN's large moments can open a gap in a chalcogenide or pnictide of Fe, Co or Ni that is really a metal, as FeSe is, though a real gap may also be over twice as wide.", "r²SCAN can choose the wrong magnetic order, or give one to a crystal that really has none."], "caution": "Some of these results are doubtful; see the notes after them.", "values": {"refractive_index_at_long_wavelengths": 3.12, "electronic_permittivity": 9.73, "refractive_index_at_589_nm": 2.65, "refractive_index_at_589_nm_by_polarisation": {"at 57° from a": 2.95, "along b": 2.74, "at 33° from c": 2.64}, "birefringence_at_long_wavelengths": 1.077, "birefringence_at_589_nm": 0.302, "abbe_number": null, "onset_of_direct_absorption_at_1_per_μm_eV": 1.1, "onset_above_band_gap_eV": 0.08, "onset_of_direct_absorption_at_10_per_μm_eV": 1.3, "direct_absorption_at_589_nm_per_μm": 35, "efficiency_of_an_ideal_solar_cell_0.5_μm_thick_by_direct_absorption_percent": 29.4}, "structure": {"cell": {"a": 8.504, "b": 3.769, "c": 9.536, "beta": 113.28}, "sites": [["K", "2e", 0.2358, 0.25, 0.2475], ["Co", "2e", 0.0773, 0.25, 0.6115], ["V", "2e", 0.689, 0.25, 0.1615], ["Se", "2e", 0.1178, 0.25, 0.8662], ["Se", "2e", 0.5272, 0.25, 0.8645], ["Se", "2e", 0.7762, 0.25, 0.4474]], "relaxed_in": "r²SCAN", "starting_structure": "a calculated one from the Alexandria database"}, "ground_state": {"method": "r²SCAN", "program": "dft", "energy_above_hull_meV_per_atom": 9, "magnetic_order": "antiferromagnetic"}, "notes_on_the_results": {"notes": ["Every transition is moved up by 0.66 eV, which makes the least direct gap 1.03 eV, as in HSE06. That is also its band gap, to within 0.02 eV.", "The transition across r²SCAN's least direct gap is forbidden or nearly so: its Kane energy 2|p|²/m is under 0.01 eV. The first transition at that point whose mean Kane energy is 1 eV or more lies 2.66 eV higher.", "Some polarisation reaches 1 per μm at 1.07 eV, and at 1.28 eV all of them do, a spread of 0.21 eV. The first polarisation lies along b and the last at 28° from c, 90° apart.", "Up to 8 eV, the mean ε₂, smoothed by 0.1 eV, has peaks of 10 at 2.0 eV, 6.2 at 3.3 eV, 6.6 at 4.7 eV and 5.1 at 6.9 eV.", "Light of 589 nm lies above the direct gap, so the index there is the real part of a complex one, which we haven't tested and which can change fast with the wavelength. The mean index doesn't rise from 656 nm to 486, where it is 3.13 and 2.38, so it has no Abbe number.", "Sunlight (AM1.5G) offers 47.1 mA/cm² above the band gap of 1.02 eV, of which a film 500 nm thick on a mirror, with no reflection at its front, absorbs 43.9. With only the radiative loss of a perfect absorber with that gap, a film's efficiency would be 29.4%. That is as uncertain as the absorption near the edge.", "The shift exceeds the gap that it corrects, so the strength of the absorption near the edge is uncertain. Where that absorption is strong, the index is uncertain too, even at long wavelengths. In a magnet one shift for all transitions is crude, and those within an ion's own shell, which colour many such crystals, are missing."]}, "run_times": {"this_property": ["HSE06 single point with band energies (24 atoms, 18 k-points, bands at 10 k-points, spin-polarised): 14 min on 32 vCPUs (Intel Xeon).", "PBEsol+U single point, 6 runs (24 atoms, 6 k-points, spin-polarised): 22 to 92 s each on 4 vCPUs (Intel Xeon), summing to 4.2 min.", "PBEsol+U search for the lowest filling of the orbitals (24 atoms, 6 k-points, spin-polarised, light settings): 14 min on 4 vCPUs (Intel Xeon).", "HSE06 single point with band energies (24 atoms, 18 k-points, bands at 10 k-points, spin-polarised): 2.8 min on 32 vCPUs (Intel Xeon).", "r²SCAN single point with independent-particle optics (24 atoms, 192 k-points, 96-point k-mesh for the optics, 318 bands, k·p interpolation between the k-points, spin-polarised): 7.9 min on 16 vCPUs (Intel Xeon).", "r²SCAN single point with independent-particle optics (24 atoms, 192 k-points, 1 k-point for the optics, 70 empty bands, spin-polarised): 6.1 min on 16 vCPUs (Intel Xeon).", "Together these used 14 vCPU-hours."]}}